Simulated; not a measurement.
{"formula": "Ba2SeO5", "space_group": "I4mm", "property": "large polarons", "method": {"name": "r²SCAN, by Fröhlich's model and Feynman's solution of it, from the band masses, the Born charges and the vibrations at Γ", "program": "dft", "known_error": "In our tests on six simple semiconductors and halides, the electrons' coupling lay within 20% of the value that follows from measurements in five (listed by Devreese, arXiv:cond-mat/0004497) and was half of it in CuCl (whose measured phonon we took from memory), and holes, edges of d or f bands and compounds of Pb, Bi or Po weren't tested."}, "notes": ["Spin–orbit coupling is left out. Where an edge is made of the levels of Se, other than s levels, it can change that carrier's mass severalfold, and the other values change with the mass.", "Masses are in electron masses, at the polar phonons' energy from each band edge, and α is the Fröhlich coupling. The model leaves out short-range forces, which can trap a carrier whatever its α.", "The remaining notes are on the crystal's structure and ground state.", "The gap in r²SCAN is typically 20 to 30% too narrow, by our tests."], "caution": "Some of these results are doubtful; see the notes after them.", "structure": {"cell": {"a": 5.99, "c": 7.648}, "sites": [["Ba", "4b", 0, 0.5, 0], ["Se", "2a", 0, 0, 0.2294], ["O", "2a", 0, 0, 0.0107], ["O", "8c", 0.2044, 0.2044, 0.2781]], "relaxed_in": "r²SCAN", "starting_structure": "a calculated one from the Alexandria database"}, "values": {"electron_frohlich_coupling": 3.4, "electron_polaron_binding_meV": 144, "electron_polaron_mass_m_e": 1.4, "hole_frohlich_coupling": 9.2, "hole_polaron_binding_meV": null, "hole_polaron_mass_m_e": null, "mean_longitudinal_polar_phonon_meV": 40}, "ground_state": {"method": "r²SCAN", "program": "dft", "energy_above_hull_meV_per_atom": 28, "magnetic_order": "none"}, "notes_on_the_results": {"notes": ["ε∞ is 3.18 and ε₀ is 10.4, and 1/ε∞ − 1/ε₀, as a mean over directions, is 0.218. The longitudinal polar modes that screen most lie between 24 and 85 meV. One mean stands for them only roughly.", "Electrons, at Γ: the conductivity mass is 0.65, and α uses ⟨√m⟩² = 0.66. Summed over the polar modes, α is 3.40, and with a mean phonon of 40 meV the length √(ħ/2mω) is 12.0 Å. The polaron is bound by 144 meV, and its mass is 1.4.", "Holes, at Γ: the conductivity mass is 4.3, and α uses ⟨√m⟩² = 4.8. Summed over the polar modes, α is 9.20, and with a mean phonon of 40 meV the length √(ħ/2mω) is 4.4 Å. The polaron is bound by 478 meV, and its mass is 560. With the band's anisotropy, the coupling is taken to add to the polaron's mass as α = 10.27 would in a round band. By direction and band, the masses run from about 3.1 to 13 or more, so one mass stands for them only roughly. The polaron's binding and mass count as no value, since so strongly coupled a carrier may well trap itself and hop, which a large polaron's model doesn't describe.", "In this method a strain lowers the structure's energy, so it is mechanically unstable, and these values are for it undistorted."]}, "run_times": {"this_property": ["r²SCAN DFPT Γ-point phonons, permittivity and Born charges with their ground state (8 atoms, 5×5×5 k-mesh, further k-points of its own for the field's response): 19 s on 16 vCPUs (AMD EPYC).", "r²SCAN single point with band energies, 4 runs (8 atoms, 75 k-points): from 5 s (bands at 4 k-points) to 8 s (bands at 10 k-points) on 4 vCPUs (AMD EPYC), summing to 24 s.", "Together these used 6.7 vCPU-minutes."]}}